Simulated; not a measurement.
{"formula": "MgPd2Ag2", "space_group": "C2/m", "property": "Bader charges", "method": {"name": "r²SCAN, with Bader's analysis of the density", "program": "our DFT code", "known_error": "In our tests on over 100 crystals, our DFT code's and VASP's mean charges of an element differed by 0.01 e in the median, and by about 0.3 e at most, in perchlorates, where our DFT code's match a calculation with all the electrons."}, "notes": ["A Bader charge is not an oxidation state: in a salt it's usually smaller, and in an alloy it also counts how the atoms share the space.", "Our own script averages the atoms' charges, and gives any maximum of the density on a bond between two like atoms of a non-metal or metalloid to those atoms.", "Electrons between the atoms, as in an electride, count as an atom's unless the density has a maximum there."], "structure": {"cell": {"a": 8.77, "b": 4.035, "c": 6.206, "beta": 132.56}, "sites": [["Mg", "2a", 0, 0, 0], ["Pd", "4i", 0.4021, 0, 0.1965], ["Ag", "4i", 0.1973, 0, 0.6012]], "relaxed_in": "r²SCAN", "starting_structure": "a calculated one from the Alexandria database"}, "values": {"mean_charges_e": {"Mg": 1.6, "Pd": -0.59, "Ag": -0.21}, "mean_basin_volumes_Å3": {"Mg": 5.7, "Pd": 19.5, "Ag": 18.0}}, "ground_state": {"method": "r²SCAN", "program": "our DFT code", "energy_above_hull_meV_per_atom": 55, "magnetic_order": "none"}, "run_times": {"this_property": ["Our DFT code, r²SCAN single point with Bader charges (5 atoms, 1,152 k-points): 31 s on 4 vCPUs (AMD EPYC)."]}}